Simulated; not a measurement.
{"formula": "Sc2AgAu", "space_group": "P4/mmm", "property": "plasma frequency and Fermi velocity", "method": {"name": "r²SCAN", "program": "The DFT code and BoltzTraP2 26.3.1", "known_error": "In our tests on 28 metals, its plasma frequencies missed the measured ones by 13% in the median and were mostly too high, most of all in the magnets Fe and FeSn, at 1.7 and 2.6 times the measured."}, "notes": ["BoltzTraP2 interpolated the bands from 250 irreducible k-points. The sums over the Fermi surface are at 300 K, without spin–orbit coupling. The plasma frequency is Drude's, unscreened. All electrons are taken to have one mean free path λ, which isn't calculated. Correlations that make electrons heavier are left out."], "structure": {"cell": {"a": 4.793, "c": 3.408}, "sites": [["Sc", "2e", 0, 0.5, 0.5], ["Ag", "1a", 0, 0, 0], ["Au", "1c", 0.5, 0.5, 0]], "relaxed_in": "r²SCAN", "starting_structure": "a calculated one from the Open Quantum Materials Database"}, "values": {"plasma_frequency_eV": 5.19, "rms_fermi_velocity_1e5_m_per_s": 5.54, "resistivity_times_mean_free_path_1e-16_ohm_m2": 10.5, "lowest_plasma_frequency_eV": 5.08, "highest_plasma_frequency_eV": 5.4, "resistivity_times_mean_free_path_along_best_axis_1e-16_ohm_m2": 9.79, "resistivity_times_mean_free_path_along_worst_axis_1e-16_ohm_m2": 11.0}, "ground_state": {"method": "r²SCAN", "program": "dft", "energy_above_hull_meV_per_atom": 18, "magnetic_order": "none"}, "notes_on_the_results": {"notes": ["The plasma frequency is 5.08 eV in the ab plane and 5.40 along c, with a root mean square of 5.19. On their own k-mesh, these sums have 0.66 states per eV and atom at the Fermi level.", "The resistivity times λ is 11.0 × 10⁻¹⁶ Ω m² in the ab plane and 9.79 along c, with a harmonic mean of 10.5."]}, "run_times": {"this_property": ["r²SCAN single point with band energies, 3 runs (4 atoms, 512 k-points): from 10 s (bands at 100 k-points) to 15 s (bands at 320 k-points) on 4 vCPUs (AMD EPYC), summing to 36 s.", "BoltzTraP2, band interpolation and Boltzmann transport, 2 runs (4 atoms, 4 bands): 9 s (250 irreducible k-points) and 10 s (100 irreducible k-points) on 4 vCPUs (AMD EPYC).", "Together these used 3.7 vCPU-minutes."]}}